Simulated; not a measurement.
{"formula": "LiBr·H2O", "space_group": "Cmcm", "property": "relaxed structure and formation energy", "method": {"name": "r²SCAN", "program": "dft", "known_error": "On oxides and halides in our tests, it missed measured formation enthalpies by 0.07 eV per atom and volumes by 1% on average. Its competing phases and elements may have used any of our builds. Put on one zero, their energies agreed within 0.13 meV per atom in nine of ten, but about one magnetic run in fifty ended in another state."}, "notes": ["A learned potential took the relaxation's first steps, and DFT finished it. No distortion of lower symmetry was looked for, except any that an order of spins or orbitals brings, so the crystal may be unstable against one.", "The hull is built from a list of measured and predicted phases of these elements, in the same method. Most of those were relaxed by a learned potential and then loosely by DFT, which in a few left the potential's cell as it was.", "The formation energy leaves out zero-point energy, which matters with so much hydrogen.", "A label such as Li1 counts that element's sites, in the structure's order.", "The formation energy is relative to bcc Li, O₂ molecules, H₂ molecules and solid Br₂.", "Our list of phases has no other structure of this formula, so none was compared.", "The gap in r²SCAN is typically 20 to 30% too narrow, by our tests."], "values": {"formation_energy_eV_per_atom": -1.357, "energy_above_hull_meV_per_atom": 0, "cohesive_energy_eV_per_atom": 3.44, "band_gap_eV": 5.13, "gap_is_direct": false, "least_direct_gap_eV": 5.14, "density_g_per_cm3": 2.75, "volume_Å3_per_atom": 12.69, "magnetic_order": "none", "dimensions_of_bonding": 3, "is_polar": false, "nearest_neighbours_Å": {"O–H": 0.98, "Li–O": 2.02, "H–Br": 2.39}, "neighbours": {"Li1": "2 O at 2.05 Å (180° apart) and 4 Br at 2.79 Å [LiO₂Br₄ octahedron, angles 86 to 94°]", "Li2": "2 O at 2.02 Å (157° apart) and 4 Br (2 at 2.71 and 2 at 2.98 Å) [LiO₂Br₄ octahedron, angles 82 to 100°]", "O": "2 H at 0.98 Å (103° apart) and 2 Li at 2.02 and 2.05 Å (Li–O–Li 101°)", "H": "1 O at 0.98 Å, facing 1 Br at 2.39 Å (O–H···Br 162°)", "Br": "2 H at 2.39 Å (bonded to other atoms) and 4 Li (1 at 2.71, 2 at 2.79 and 1 at 2.98 Å)"}, "shortest_distances_of_other_pairs_Å": {"Li–Li": 3.14}, "lowest_mixture_of_other_formulas": [{"formula": "LiBr·2H2O", "space_group": "P2_1/c", "share_of_atoms": 0.8, "formation_energy_eV_per_atom": -1.249, "structure_is_by_analogy": true}, {"formula": "LiBr", "space_group": "P6_3mc", "share_of_atoms": 0.2, "formation_energy_eV_per_atom": -1.743, "structure_is_from": "the Materials Project"}], "energy_above_that_mixture_meV_per_atom": -9}, "measured": ["Measured at an unlisted temperature: a = 8.062 Å, b = 7.994 Å and c = 7.946 Å (Hönnerscheid et al., Zeitschrift für anorganische und allgemeine Chemie 629, 312, 2003; COD 1535496). The relaxed volume is 0.9% smaller. In the measured cell, the relaxed fractional coordinates put every atom within 0.14 Å of its measured place.", "The measured enthalpy of formation is −1.373 eV per atom, at 298 K, from a table of recommended values, taken here to be of the form with space group Cmcm (assessed by Wagman et al., NBS Technical Note 270-8, 1981). Measured enthalpies take bromine as liquid, and the calculation as solid.", "The measured standard entropy is 22.49 J/(K·mol of atoms), at 298.15 K, from the measured heat capacity (Clayton et al., Journal of the Chemical Society, Faraday Transactions 1, 1980).", "A measured enthalpy of formation is usually for about 298 K, and from the elements in their standard states. It includes zero-point motion and the heat that the compound and its elements take up from 0 K, which a calculated formation energy leaves out.", "Measured on LiBr(H2O) (phase not stated): density 2.51 g/cm³.", "Measured: formation enthalpy -662.4 kJ/mol for LiH2BrO (powder, 298.15 K, National Bureau of Standards evaluation of thermochemical measurements).", "Measured: volume 12.80 Å³/atom (diffraction)."], "structure": {"cell": {"a": 8.062, "b": 7.97, "c": 7.898}, "sites": [["Li", "4a", 0, 0, 0], ["Li", "4c", 0, 0.3068, 0.25], ["O", "8f", 0, 0.2573, -0.0013], ["H", "16h", 0.0946, 0.3056, 0.5614], ["Br", "8g", 0.2432, 0.0258, 0.25]], "relaxed_in": "r²SCAN", "before_relaxation": {"source": "a measured one from the Crystallography Open Database", "space_group": "Cmcm", "cell": {"a": 8.062, "b": 7.994, "c": 7.946}, "sites": [["Li", "4a", 0, 0, 0], ["Li", "4c", 0, 0.318, 0.25], ["O", "8f", 0, 0.2565, 0.0026], ["H", "16h", 0.089, 0.2964, 0.5483], ["Br", "8g", 0.2434, 0.0224, 0.25]]}}, "notes_on_the_results": {"notes": ["Through its 2 O and 4 Br, Li1 shares faces with 2 Li, edges with 2 Li, and corners with 4 Li (Li–Br–Li 119°). Through its 2 O and 4 Br, Li2 shares faces with 2 Li, and corners with 8 Li (Li–Br–Li 119 to 171°).", "The LiBr in the mixture lies 7 meV per atom below its usual form, which is in space group Fm-3m (COD 9008664).", "The relaxed crystal is itself among the listed phases, one from the Materials Project, and the Materials Project or the COD lists a sample in its space group.", "No moments survive from a start with parallel spins.", "The band gap is indirect, from a point near k = (1, 0, 0.11) to Γ. The least direct gap lies at Γ. Here k is in the reciprocal axes of the conventional cell."]}, "run_times": {"relaxation_and_ground_state": ["r²SCAN single point, 2 runs (20 atoms): 9 s (32 k-points, spin-polarised) and 12 s (150 k-points) on 4 vCPUs (Intel Xeon).", "r²SCAN relaxation (20 atoms, 32 k-points, 6 steps): 23 s on 4 vCPUs (Intel Xeon).", "r²SCAN single point with band energies (20 atoms, 32 k-points, bands at 67 k-points): 5 s on 16 vCPUs (Intel Xeon).", "r²SCAN single point with band energies, 2 runs (20 atoms, 32 k-points): 10 s (bands at 7 k-points) and 14 s (bands at 9 k-points) on 4 vCPUs (Intel Xeon).", "Together these used 5.9 vCPU-minutes."]}}